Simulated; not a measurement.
{"formula": "AgNbO3", "space_group": "Pbcm", "property": "relaxed structure and formation energy", "method": {"name": "r²SCAN", "program": "dft", "known_error": "On oxides and halides in our tests, it missed measured formation enthalpies by 0.07 eV per atom and volumes by 1% on average. Its competing phases and elements may have used any of our builds. Put on one zero, their energies agreed within 0.13 meV per atom in nine of ten, but about one magnetic run in fifty ended in another state."}, "notes": ["The hull is built from a list of measured and predicted phases of these elements, in the same method. Most of those were relaxed by a learned potential and then loosely by DFT, which in a few left the potential's cell as it was.", "In our tests the cohesive energies of 22 transition metals missed by 0.4 eV per atom on average, and a compound carries its elements' errors in proportion.", "A label such as Ag1 counts that element's sites, in the structure's order.", "The formation energy is relative to fcc Ag, bcc Nb and O₂ molecules.", "A real form can lie above another if it is made at high pressure or temperature. DFT can also misrank two forms, as r²SCAN puts rutile above anatase, and hcp Co above bcc.", "r²SCAN puts Cu's and Ag's filled d levels too high, so such a compound's gap is typically 0.8 to 1.5 eV too narrow, and can close."], "values": {"formation_energy_eV_per_atom": -2.08, "energy_above_hull_meV_per_atom": 15, "cohesive_energy_eV_per_atom": 5.64, "band_gap_eV": 2.09, "gap_is_direct": false, "least_direct_gap_eV": 2.12, "density_g_per_cm3": 6.75, "volume_Å3_per_atom": 12.24, "magnetic_order": "none", "dimensions_of_bonding": 3, "is_polar": false, "nearest_neighbours_Å": {"Nb–O": 1.87, "Ag–O": 2.41}, "neighbours": {"Ag1": "9 O (3 at 2.41 and 6 at 2.73 to 2.90 Å) [3 more O at 3.13 to 3.16 Å]", "Ag2": "8 O at 2.46 to 2.72 Å [2 more O at 3.04 to 3.13 Å]", "Nb": "6 O at 1.87 to 2.18 Å [NbO₆ octahedron, uneven bonds, angles 83 to 99°]", "O1": "2 Nb at 1.99 Å (159° apart) and 3 Ag (1 at 2.41 and 2 at 2.83 Å)", "O2": "2 Nb at 1.99 Å (157° apart) and 2 Ag at 2.56 Å", "O3": "2 Nb at 1.87 and 2.18 Å (164° apart) and 3 Ag (1 at 2.46, 1 at 2.72 and 1 at 2.73 Å)", "O4": "2 Nb at 1.88 and 2.16 Å (151° apart) and 3 Ag (1 at 2.41, 1 at 2.70 and 1 at 2.90 Å)"}, "shortest_distances_of_other_pairs_Å": {"Ag–Nb": 3.28, "Ag–Ag": 3.87, "Nb–Nb": 3.89}, "lowest_mixture_of_other_formulas": [{"formula": "Ag2Nb4O11", "space_group": "R3c", "share_of_atoms": 0.85, "formation_energy_eV_per_atom": -2.416, "structure_is_from": "the Materials Project"}, {"formula": "Ag2O", "space_group": "Pn-3m", "share_of_atoms": 0.15, "formation_energy_eV_per_atom": -0.148, "structure_is_from": "the Materials Project"}], "energy_above_that_mixture_meV_per_atom": -4}, "measured": ["Measured at 292 K: a = 5.546 Å, b = 5.603 Å and c = 15.636 Å (Fábry et al., Acta Crystallographica C, 2000; COD 1100916). The relaxed volume is 0.8% larger. In the measured cell, the relaxed fractional coordinates put every atom within 0.06 Å of its measured place.", "The measured optical gap is about 2.8 eV, at an unstated temperature, by optical absorption, on a polycrystal, taken here to be of the form with space group Pbcm (Luo et al., Nature Communications, 2020).", "Measured: band gap 2.8 eV (polycrystal, UV-vis absorption).", "Measured on AgNbO3 (phase not stated): density 6.8 g/cm³ (theoretical (X-ray) density).", "Measured on AgNbO3 (perovskite type): density 6.782 g/cm³ (X-ray cell volume).", "Measured: volume 12.15 Å³/atom (292 K, diffraction)."], "structure": {"cell": {"a": 5.575, "b": 5.639, "c": 15.578}, "sites": [["Ag", "4c", 0.2415, 0.25, 0], ["Ag", "4d", 0.2376, 0.2201, 0.25], ["Nb", "8e", 0.2565, 0.7183, 0.125], ["O", "4c", 0.8088, 0.25, 0], ["O", "4d", 0.3053, 0.7715, 0.25], ["O", "8e", 0.0414, 0.0339, 0.6398], ["O", "8e", 0.461, 0.0413, 0.1102]], "relaxed_in": "r²SCAN", "before_relaxation": {"source": "a calculated one from the Materials Project", "space_group": "Pmc2_1", "cell": {"a": 15.766, "b": 5.662, "c": 5.767}, "sites": [["Ag", "2a", 0, 0.2407, 0], ["Ag", "2b", 0.5, 0.2408, 0.0479], ["Ag", "4c", 0.2497, 0.2436, 0.0207], ["Nb", "4c", 0.1248, 0.2553, 0.4917], ["Nb", "4c", 0.3748, 0.2564, 0.558], ["O", "2a", 0, 0.3156, 0.5446], ["O", "2b", 0.5, 0.3008, 0.4989], ["O", "4c", 0.1075, 0.0299, 0.2524], ["O", "4c", 0.1422, 0.4706, 0.8066], ["O", "4c", 0.2498, 0.184, 0.524], ["O", "4c", 0.3595, 0.4596, 0.2296], ["O", "4c", 0.3901, 0.0432, 0.807]]}}, "notes_on_the_results": {"notes": ["DFT reaches this structure both by itself and after a learned potential has taken the relaxation's first steps. No distortion of lower symmetry was looked for, except any that an order of spins or orbitals brings, so the crystal may be unstable against one.", "The crystal's relaxation began in space group Pmc2_1 with 40 atoms in the primitive cell, and ended within 0.03 Å of the higher symmetry of space group Pbcm.", "Through its 9 O, Ag1 shares faces with 2 Nb, edges with 6 Ag and 6 Nb, and corners with 6 Ag. Through its 8 O, Ag2 shares faces with 2 Nb, edges with 4 Ag and 4 Nb, and corners with 6 Ag and 2 Nb. Through its 6 O, Nb shares faces with 2 Ag, edges with 5 Ag, and corners with 1 Ag and 6 Nb (Nb–O–Nb 151 to 164°).", "The crystal lies 15 meV per atom above another structure of this formula, one built by analogy in space group C2/m. That structure has a formation energy of −2.095 eV per atom and 14.3 Å³ per atom, and is listed with 20 atoms in its primitive cell. On its own mesh of k-points, that structure's gap is 2.1 eV in r²SCAN.", "The relaxed crystal is itself among the listed phases, one from the Materials Project, and the Materials Project or the COD lists a sample in its space group.", "No moments survive from a start with parallel spins.", "The band gap is indirect, from a point near k = (0.45, 0.15, 0) to a point near k = (0.5, 0.48, 0). The least direct gap lies at a point near k = (0.5, 0.47, 0). Here k is in the reciprocal axes of the conventional cell."]}, "run_times": {"relaxation_and_ground_state": ["The learned potential PET-MAD, first guess at the structure, which DFT may not use (40 atoms): 11 s on 4 vCPUs (Intel Xeon).", "r²SCAN single point (40 atoms, 18 k-points, spin-polarised): 55 s on 4 vCPUs (AMD EPYC).", "r²SCAN single point (40 atoms, 18 k-points, spin-polarised): 23 s on 16 vCPUs (AMD EPYC).", "r²SCAN relaxation, 3 runs (40 atoms): from 16 s (12 k-points, 8 steps) to 35 s (100 k-points, 2 steps) on 16 vCPUs (AMD EPYC), summing to 86 s.", "r²SCAN single point with band energies, 4 runs (40 atoms, 18 k-points): from 14 s (bands at 8 k-points) to 37 s (bands at 49 k-points) on 16 vCPUs (AMD EPYC), summing to 96 s.", "r²SCAN single point with band energies (40 atoms, 18 k-points, bands at 5 k-points): 34 s on 4 vCPUs (AMD EPYC).", "Together these used 61 vCPU-minutes."]}}